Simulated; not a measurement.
{"formula": "Fr3RbTe2O8", "space_group": "P-3m1", "property": "refractive index and optical absorption", "method": {"name": "r²SCAN by independent particles, moved to HSE06's gap, without excitons, local fields, phonons or spin–orbit coupling", "program": "dft", "known_error": "In our tests on 54 crystals with direct gaps over 1.2 eV, it missed the refractive index measured below the gap by 3% on average, while Abbe numbers were about a quarter too high, and absorption near the edge was often only half the measured."}, "notes": ["If p, d or f levels of Te form a band edge, spin–orbit coupling mixes them, which can brighten a weak or forbidden transition, though not one that parity forbids.", "The remaining notes are on the crystal's structure and ground state.", "Nearly all the compounds of Fr from which the hull is built are copies of like elements' compounds, so a missing competing phase is likelier than usual.", "The gap in r²SCAN is typically 20 to 30% too narrow, by our tests."], "caution": "Some of these results are doubtful; see the notes after them.", "values": {"refractive_index_at_long_wavelengths": 1.69, "electronic_permittivity": 2.86, "refractive_index_at_589_nm": 1.72, "refractive_index_at_589_nm_by_polarisation": {"across c": 1.7, "along c": 1.74}, "birefringence_at_long_wavelengths": 0.034, "birefringence_at_589_nm": 0.037, "abbe_number": 39, "onset_of_direct_absorption_at_1_per_μm_eV": 5.13, "onset_above_band_gap_eV": 0.42, "onset_of_direct_absorption_at_10_per_μm_eV": 5.5, "direct_absorption_at_589_nm_per_μm": 0, "efficiency_of_an_ideal_solar_cell_0.5_μm_thick_by_direct_absorption_percent": 0.0}, "structure": {"cell": {"a": 6.724, "c": 8.618}, "sites": [["Fr", "1a", 0, 0, 0], ["Fr", "2d", "1/3", "2/3", 0.3338], ["Rb", "1b", 0, 0, 0.5], ["Te", "2d", "1/3", "2/3", 0.7861], ["O", "2d", "1/3", "2/3", -0.0036], ["O", "6i", 0.1873, 0.8127, 0.7084]], "relaxed_in": "r²SCAN", "starting_structure": "a guess, made by putting other elements into another crystal's structure, with its cell estimated from like compounds, by learned potentials and a fit to DFT's volumes"}, "ground_state": {"method": "r²SCAN", "program": "dft", "energy_above_hull_meV_per_atom": 0, "magnetic_order": "none"}, "notes_on_the_results": {"notes": ["Every transition is moved up by 1.15 eV, which makes the least direct gap 4.75 eV, as in HSE06. The band gap in HSE06 is 4.71 eV, and without phonons nothing is absorbed between the two.", "The transition across r²SCAN's least direct gap, at Γ, is forbidden or nearly so: its Kane energy 2|p|²/m is under 0.01 eV. The first transition at that point whose mean Kane energy is 1 eV or more lies 0.38 eV higher.", "Direct absorption that is under 1 per μm, but can still matter in a thick piece, begins at the least direct gap of 4.75 eV.", "The polarisations' onsets lie close together: their spread, from where one reaches 1 per μm to where all do, is 0.07 eV.", "Up to 12 eV, the mean ε₂, smoothed by 0.1 eV, has peaks of 4.1 at 6.3 eV and 3.6 at 9.0 eV.", "Spin–orbit coupling, which is left out, narrows the least direct gap by 0.08 eV, and may move the onsets by as much.", "The onsets share the error of HSE06's gap. In our tests on crystals other than halides to which it gave 4 to 6 eV, HSE06 missed 14 measured band gaps by 0.4 eV on average, nearly always too narrow, and 28 edges of absorption by as much, either way."]}, "run_times": {"this_property": ["HSE06 single point with band energies (14 atoms, 18 k-points, bands at 2 k-points): 19 s on 16 vCPUs (Intel Xeon).", "r²SCAN single point with independent-particle optics, 2 runs (14 atoms, 72 k-points): 38 s (1 k-point for the optics, 32 empty bands) and 17 min (63 empty bands, k·p interpolation between the k-points) on 4 vCPUs (Intel Xeon).", "Together these used 76 vCPU-minutes."]}}